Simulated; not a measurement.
{"formula": "RhPd14Sn", "space_group": "Amm2", "property": "Mössbauer parameters", "of": {"nucleus": "119Sn"}, "method": {"name": "r²SCAN", "program": "dft", "known_error": "In our tests its isomer shifts missed 27 measured ones by 0.12 mm/s on average, and its splittings were typically a quarter off, and too large for tin(II)."}, "notes": ["The parameters are for atoms at rest. Velocities are for the γ ray of 23.87 keV. The splitting has the sign of eQVzz, for the excited level's tabulated quadrupole moment Q of −132 mb (Stone, IAEA, INDC(NDS)-0833, 2021).", "The hyperfine field rests on the calculated magnetic order, leaves out its orbital and dipolar parts, and isn't given as a value. At Sb in Pd₂MnSb it was 15% too large (Phys. Rev. C 13, OSTI 7362589).", "The isomer shift is against CaSnO₃ or SnO₂, from the density at the nucleus by a straight line that is fitted to the measured shifts of 27 sites. How well it ranks similar crystals hasn't been tested.", "Spin–orbit coupling is left out, which can move the gradients at and beside Sn. In our tests it moved some heavy elements' by next to nothing, and Bi's in Bi₂Se₃ by over half.", "The gradients are those of the magnetic state, whose order, uneven filling of the orbitals or slight distortion can give a site a gradient or an asymmetry that the structure's symmetry forbids.", "The remaining notes are on the crystal's structure and ground state.", "The magnetic orders were compared without spin–orbit coupling, which is strong on Rh, and can change which is lowest.", "r²SCAN can give a metal moments that are too large, or that the real one lacks, and can choose the wrong order."], "values": {"sites": {"Sn": {"isomer_shift_mm_per_s": 1.43, "quadrupole_splitting_mm_per_s": 0.22, "Vzz_1e21_V_per_m2": -2.51, "asymmetry": 0.7, "Vzz_axis": "along b (towards a neighbouring Rh)", "contact_hyperfine_field_T": null}}}, "structure": {"cell": {"a": 9.091, "b": 5.551, "c": 9.617}, "sites": [["Rh", "2a", 0, 0, 0], ["Pd", "2b", 0.5, 0, 0.1663], ["Pd", "2b", 0.5, 0, 0.6669], ["Pd", "4c", 0.2495, 0, 0.8351], ["Pd", "4c", 0.2514, 0, 0.3341], ["Pd", "4d", 0, 0.2493, 0.7522], ["Pd", "4e", 0.5, 0.2498, 0.9166], ["Pd", "8f", 0.2484, 0.2489, 0.0837], ["Sn", "2a", 0, 0, 0.5005]], "relaxed_in": "r²SCAN", "starting_structure": "a calculated one from the Alexandria database"}, "ground_state": {"method": "r²SCAN", "program": "dft", "energy_above_hull_meV_per_atom": 43, "magnetic_order": "ferromagnetic"}, "notes_on_the_results": {"notes": ["At Sn the calculation gives a contact hyperfine field of +8.0 T, counted as positive along the crystal's net spin moment.", "By Löwdin's projections, Sn's valence shell holds 1.31 s and 2.59 p electrons, of which the p orbital along the axis of Vzz holds 0.87 electrons, and the two across it 0.86 each on average. These counts move charge from anions to cations, so they compare only between sites with like neighbours, and to about 0.03 electron. In our tests an imbalance of under 0.2 electron followed the gradient poorly. In a few test crystals an s electron was worth about +3.6 mm/s of shift, and a p electron −0.4."]}, "run_times": {"this_property": ["r²SCAN single point with electric field gradients, 2 runs (16 atoms, spin-polarised): 52 s (384 k-points) and 3.9 min (768 k-points) on 16 vCPUs.", "r²SCAN single point (16 atoms, 960 k-points, spin-polarised): 2.9 min on 16 vCPUs (AMD EPYC).", "Together these used 2.0 vCPU-hours."]}}